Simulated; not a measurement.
{"formula": "BaAgTeCl", "space_group": "P4/nmm", "property": "relaxed structure and formation energy", "method": {"name": "r²SCAN+rVV10", "program": "dft"}, "notes": ["A learned potential took the relaxation's first steps, and DFT finished it. No distortion of lower symmetry was looked for, except any that an order of spins or orbitals brings, so the crystal may be unstable against one.", "The values with spin–orbit coupling rest on a further run, with no atom moved. All the others leave it out.", "The hull is built from a list of measured and predicted phases of these elements, in the same method. Most of those were relaxed by a learned potential and then loosely by DFT, which in a few left the potential's cell as it was.", "In our tests the cohesive energies of 22 transition metals missed by 0.4 eV per atom on average, and a compound carries its elements' errors in proportion.", "The formation energy is relative to fcc Ag, bcc Ba, trigonal Te and Cl₂ molecules.", "Our list of phases has no other structure of this formula, so none was compared.", "r²SCAN+rVV10 puts Cu's and Ag's filled d levels too high, so such a compound's gap is typically 0.6 to 1.1 eV too narrow, and can close.", "With spin–orbit coupling a gap in r²SCAN+rVV10 is usually too narrow, so it needn't be nearer the real one than the gap without."], "structure": {"origin_choice": 2, "cell": {"a": 4.784, "c": 9.999}, "sites": [["Ag", "2a", 0.75, 0.25, 0], ["Ba", "2c", 0.25, 0.25, 0.3074], ["Te", "2c", 0.25, 0.25, 0.8342], ["Cl", "2b", 0.75, 0.25, 0.5]], "relaxed_in": "r²SCAN+rVV10", "before_relaxation": {"source": "a calculated one, made by putting other elements into a structure from the Materials Project or the Crystallography Open Database and relaxing it with the learned potential PET-OMat", "space_group": "P4/nmm", "origin_choice": 2, "cell": {"a": 4.817, "c": 10.345}, "sites": [["Ag", "2a", 0.75, 0.25, 0], ["Ba", "2c", 0.25, 0.25, 0.3096], ["Te", "2c", 0.25, 0.25, 0.8351], ["Cl", "2b", 0.75, 0.25, 0.5]]}}, "values": {"formation_energy_eV_per_atom": -1.708, "energy_above_hull_meV_per_atom": 2, "cohesive_energy_eV_per_atom": 4.01, "band_gap_eV": 1.7, "gap_is_direct": true, "least_direct_gap_eV": 1.7, "density_g_per_cm3": 5.93, "volume_Å3_per_atom": 28.6, "magnetic_order": "none", "formation_energy_with_spin_orbit_eV_per_atom": -1.703, "band_gap_with_spin_orbit_eV": 1.49, "least_direct_gap_with_spin_orbit_eV": 1.49, "dimensions_of_bonding": 3, "is_polar": false, "nearest_neighbours_Å": {"Ag–Te": 2.91, "Ba–Cl": 3.07}, "neighbours": {"Ag": "4 Te at 2.91 Å and 4 Ag at 3.38 Å [AgTe₄ tetrahedron]", "Ba": "4 Cl at 3.07 Å and 4 Te at 3.67 Å", "Te": "4 Ag at 2.91 Å and 4 Ba at 3.67 Å", "Cl": "4 Ba at 3.07 Å"}, "shortest_distances_of_other_pairs_Å": {"Ag–Ba": 3.9}, "lowest_mixture_of_other_formulas": [{"formula": "BaAg2Te2", "space_group": "Pnma", "share_of_atoms": 0.625, "formation_energy_eV_per_atom": -0.917, "structure_is_from": "the Materials Project"}, {"formula": "BaCl2", "space_group": "Pnma", "share_of_atoms": 0.375, "formation_energy_eV_per_atom": -3.03, "structure_is_from": "the Materials Project"}], "energy_above_that_mixture_meV_per_atom": 2}, "notes_on_the_results": {"notes": ["Through its 4 Te, Ag shares edges with 4 Ag and 4 Ba, and corners with 4 Ag (Ag–Te–Ag 111°) and 8 Ba. Through its 4 Te and 4 Cl, Ba shares faces with 4 Ba, edges with 4 Ag and 4 Ba, and corners with 8 Ag and 4 Ba.", "No moments survive from a start with parallel spins.", "The band gap is direct, at Γ."], "on_the_method": {"known_error": "On compounds with a large volume per atom in our tests, it missed measured formation enthalpies by 0.06 eV per atom and volumes by 1.7% on average. Its competing phases and elements may have used any of our builds. Put on one zero, their energies agreed within 0.13 meV per atom in nine of ten, but about one magnetic run in fifty ended in another state."}}, "run_times": {"relaxation_and_ground_state": ["r²SCAN+rVV10 single point, 3 runs (8 atoms): from 7 s (75 k-points, spin-polarised) to 9 s (192 k-points) on 4 vCPUs, summing to 23 s.", "r²SCAN+rVV10 relaxation (8 atoms, 75 k-points, 6 steps): 10 s on 4 vCPUs (AMD EPYC).", "r²SCAN+rVV10 single point with band energies, 2 runs (8 atoms, 75 k-points): 10 s (bands at 45 k-points) and 14 s (bands at 3 k-points) on 4 vCPUs.", "r²SCAN+rVV10+SOC single point with band energies, 2 runs (8 atoms, 32 k-points): 7 s (with a search for the band edges over many further k-points) and 13 s (bands at 9 k-points) on 16 vCPUs.", "Together these used 9.1 vCPU-minutes."]}}